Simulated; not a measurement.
{"formula": "ZnSnVF6", "space_group": "P-31c", "property": "magnetocrystalline anisotropy and orbital moments", "method": {"name": "r²SCAN with spin–orbit coupling, in the projected form, by second variation", "program": "dft", "known_error": "On insulators with first-row d³ or high-spin d⁵ ions in our tests, it missed the measured anisotropy by up to 0.35 meV per magnetic atom. On eight of those in the DFT code, second variation missed by up to 0.13 meV, which was half of that crystal's measured value, and gave the wrong sign for one with a tiny anisotropy. r²SCAN has no unique form for spins that can tilt. On 60 random magnets with small cells, in the DFT code but with older PAW data and coarser k-meshes, the spin–orbit part in its multicollinear form, which we trust less, differed from the projected form's by a median of 21%, and had the other sign for 6. In the projected form, second variation came within 10% of self-consistent runs for 56 of the 58 of those that had both."}, "notes": ["These values belong to the calculated collinear order, which may well not be the real one, and another order would have others.", "The anisotropy is for 0 K, and includes the dipolar energy. We haven't tested the orbital moments against measurements.", "The remaining notes are on the crystal's structure and ground state.", "In our tests on five chlorides and bromides, the gap in r²SCAN with a U was up to 1.5 eV too narrow. We have tested no fluoride, whose gap may be several eV too narrow.", "r²SCAN+U can choose the wrong magnetic order, or give one to a crystal that really has none."], "caution": "Some of these results are doubtful; see the notes after them.", "structure": {"cell": {"a": 5.416, "c": 10.153}, "sites": [["Zn", "2c", "1/3", "2/3", 0.25], ["Sn", "2b", 0, 0, 0], ["V", "2d", "2/3", "1/3", 0.25], ["F", "12i", 0.0072, 0.362, 0.1414]], "relaxed_in": "r²SCAN+U (U = 1 eV on V)", "starting_structure": "a calculated one from the Alexandria database"}, "values": {"anisotropy_constant_MJ_per_m3": 0.011, "anisotropy_energy_meV_per_magnetic_atom": 0.009, "easy_axis": "c", "direction_is_clear_of_the_known_error": false, "spin_magnetisation_T": 0.27, "orbital_moments_μB": {"spins along c": {"V": -0.028}, "spins along [1 −1 0]": {"V": -0.027}}}, "ground_state": {"method": "r²SCAN+U", "program": "dft", "energy_above_hull_meV_per_atom": 76, "magnetic_order": "ferromagnetic", "kind_of_order_is_decided_in_this_method": false}, "notes_on_the_results": {"notes": ["Spin–orbit coupling is added to the collinear state by second variation. In r²SCAN the spin moments within atomic spheres are V 2.27 μB. This calculation leaves out the U, so its moments and gap differ from the ground state's. Without spin–orbit coupling, and on a rough k-mesh, the gap is about 1.3 eV.", "The easy axis comes out as c. Spins at right angles to it, along [1 −1 0], cost 0.0090 meV per magnetic atom more, so K = 0.0111 MJ/m³. K is less than semilocal functionals usually miss by in an insulator, so which direction is easier isn't settled.", "In meV per magnetic atom, the energy along [1 −1 0] less that along c is made of +0.0122 from spin–orbit coupling in second variation and −0.0032 from the dipolar fields between the atoms (without a sample's shape). Half the change in each element's spin–orbit energy is Zn −0.0002, Sn −0.0069, V +0.0182, F +0.0005. That splits what two elements cause together equally between them, and would add up to the first part if second order were exact.", "Orbital moments are means over a site's atoms, projected on orthogonalised (Löwdin) atomic orbitals, in second variation, and positive where parallel to the atom's spin.", "The anisotropy field 2|K|/M would be 0.103 T and the hardness 0.44, but no field, magnetic hardness or energy product is given as a value, since K's sign isn't settled.", "The dipolar part is summed over the spin density of the run without spin–orbit coupling. It leaves out each atom's field on itself, taking an atom to be all the points that lie nearest to it. With touching spheres as the atoms, it would be +0.0018 meV per magnetic atom, in place of −0.0032.", "In its projected form, r²SCAN sees the spin density only along the direction that is being tested, so a tilt of the spins away from that direction has no exchange field.", "The finest k-mesh has 384 points, with a smearing of 0.05 eV. The directions are compared by their free energies at that smearing. The PAW data and the cutoff, of 627 eV, are the defaults of the DFT code.", "The remaining notes are on the crystal's structure and ground state.", "The magnetic order is undecided, since the lowest states are too close to rank with confidence.", "The gap depends on the order: in r²SCAN+U and on the same k-points, another state, with opposed spins and no net moment, has a gap that is 0.11 eV wider."]}, "run_times": {"this_property": ["r²SCAN single point (18 atoms, 48 k-points, spin-polarised): 16 s on 4 vCPUs (Intel Xeon).", "NumPy and SciPy, dipolar sum over the spin density: 18 s on 4 vCPUs (Intel Xeon).", "r²SCAN single point with force-theorem magnetic anisotropy, continued from the converged state (18 atoms, 48 k-points, 384-point k-mesh for the non-self-consistent bands, spin-polarised): 1.9 min on 4 vCPUs (Intel Xeon).", "Together these used 10 vCPU-minutes."]}}